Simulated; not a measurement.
{"formula": "Na2SrI4", "space_group": "Imma", "property": "electric field gradients and quadrupole couplings", "method": {"name": "r²SCAN+rVV10", "program": "dft", "known_error": "In our tests on 74 crystals, 83 quadrupole couplings of various elements lay typically 10% from the measured ones, and within 25% four times in five, though small ones can be far off."}, "notes": ["The gradients are for atoms at rest. Vzz is the tensor's principal value of largest size. A coupling is the size of eQVzz/h, for the isotope's tabulated quadrupole moment Q (Stone, IAEA, INDC(NDS)-0833, 2021). A site's number counts its element's sites in the structure's order.", "Spin–orbit coupling is left out, which can move the gradients at and beside I. In our tests it moved some heavy elements' by next to nothing, and Bi's in Bi₂Se₃ by over half.", "The remaining notes are on the crystal's structure and ground state.", "The gap of a halide in r²SCAN+rVV10 is typically 25 to 35% too narrow, by our tests.", "With spin–orbit coupling a gap in r²SCAN+rVV10 is usually too narrow, so it needn't be nearer the real one than the gap without."], "caution": "Some of these results are doubtful; see the notes after them.", "structure": {"cell": {"a": 9.239, "b": 9.67, "c": 13.109}, "sites": [["Na", "4c", 0.25, 0.25, 0.25], ["Na", "4e", 0, 0.25, 0.6439], ["Sr", "4a", 0, 0, 0], ["I", "8h", 0, 0.0237, 0.2472], ["I", "8i", 0.2416, 0.25, 0.0027]], "relaxed_in": "r²SCAN+rVV10", "starting_structure": "a calculated one from the Alexandria database"}, "values": {"sites": {"Na1": {"Vzz_1e21_V_per_m2": 0.25, "asymmetry": 0.05, "isotope": "23Na", "quadrupole_coupling_size_MHz": 0.625, "highest_NQR_line_MHz": 0.313}, "Na2": {"Vzz_1e21_V_per_m2": -0.42, "asymmetry": 0.3, "isotope": "23Na", "quadrupole_coupling_size_MHz": 1.06, "highest_NQR_line_MHz": 0.538}, "Sr": {"Vzz_1e21_V_per_m2": -1.85, "asymmetry": 0.58, "isotope": "87Sr", "quadrupole_coupling_size_MHz": 13.7, "highest_NQR_line_MHz": 2.21}, "I1": {"Vzz_1e21_V_per_m2": 5.18, "asymmetry": 0.92, "Vzz_axis": "at 15° to its shortest bond (to Na)", "isotope": "127I", "quadrupole_coupling_size_MHz": 86.2, "highest_NQR_line_MHz": 23.1}, "I2": {"Vzz_1e21_V_per_m2": -5.18, "asymmetry": 0.64, "Vzz_axis": "at 76° to its shortest bond (to Na)", "isotope": "127I", "quadrupole_coupling_size_MHz": 86.2, "highest_NQR_line_MHz": 24.2}}}, "ground_state": {"method": "r²SCAN+rVV10", "program": "dft", "energy_above_hull_meV_per_atom": 40, "magnetic_order": "none"}, "notes_on_the_results": {"notes": ["By Löwdin's projections, I1's p orbital along the axis of Vzz holds 1.85 electrons, and the two across it 1.88 each on average; I2's p orbital along the axis of Vzz holds 1.86 electrons, and the two across it 1.82 each on average. These counts move charge from anions to cations, so they compare only between sites with like neighbours, and to about 0.03 electron. In our tests an imbalance of under 0.2 electron followed the gradient poorly.", "Where the asymmetry is near 1, Vzz's sign and axis say little."]}, "run_times": {"this_property": ["r²SCAN+rVV10 single point with electric field gradients (14 atoms, 72 k-points): 51 s on 4 vCPUs (Intel Xeon).", "r²SCAN+rVV10 single point (14 atoms, 72 k-points): 58 s on 4 vCPUs (Intel Xeon).", "Together these used 7.3 vCPU-minutes."]}}